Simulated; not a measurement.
{"formula": "Ho3Ir2Ge3", "space_group": "Cmcm", "property": "Bader charges", "method": {"name": "r²SCAN, with Bader's analysis of the density", "program": "our DFT code", "known_error": "In our tests on ten compounds of lanthanides with 4f in the core, our DFT code's charge on the lanthanide was 0.03 to 0.08 e higher than VASP's, and no other element's differed by more."}, "notes": ["Sites are numbered by element in the order of the structure's list, and are given only where an element's atoms differ by 0.05 e or more.", "A Bader charge is not an oxidation state: in a salt it's usually smaller, and in an alloy it also counts how the atoms share the space.", "Our own script averages the atoms' charges, and gives any maximum of the density on a bond between two like atoms of a non-metal or metalloid to those atoms.", "Electrons between the atoms, as in an electride, count as an atom's unless the density has a maximum there.", "The values leave out spin–orbit coupling.", "The remaining notes are on the crystal's structure and ground state.", "Ho is calculated as trivalent, with its 4f electrons held in the core, so their moment and levels are left out. Its PAW file is pslibrary's, regenerated with an added f projector that was set by agreement with VASP.", "The ground state's values with spin–orbit coupling are our DFT code's without it, plus the changes that VASP finds in r²SCAN, since our DFT code can't add it with our PAW files that hold 4f electrons in the core."], "values": {"mean_charges_e": {"Ho": 1.61, "Ir": -1.55, "Ge": -0.58}, "charges_of_unlike_sites_e": {"Ge1": -1.16, "Ge2": -0.29}, "mean_basin_volumes_Å3": {"Ho": 16.1, "Ir": 24.4, "Ge": 20.2}}, "structure": {"cell": {"a": 4.28, "b": 10.382, "c": 14.205}, "sites": [["Ho", "4c", 0, 0.142, 0.25], ["Ho", "8f", 0, 0.4148, 0.11], ["Ir", "8f", 0, 0.3003, 0.6023], ["Ge", "4c", 0, 0.8433, 0.25], ["Ge", "8f", 0, 0.1236, 0.0353]], "relaxed_in": "r²SCAN", "starting_structure": "a calculated one from the Materials Project"}, "ground_state": {"method": "r²SCAN", "program": "our DFT code", "energy_above_hull_meV_per_atom": 3, "magnetic_order_without_4f_moments": "none"}, "run_times": {"this_property": ["Our DFT code, r²SCAN single point with Bader charges (16 atoms, 288 k-points): 19 s on 16 vCPUs (AMD EPYC)."]}}